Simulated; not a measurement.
{"formula": "ScRu", "space_group": "Pm-3m", "property": "a structure, formation energy and energy above competing phases from up to four learned potentials", "method": {"name": "a look by learned potentials, starting from the crystal as relaxed in r²SCAN", "program": "UPET 0.3.1; MACE 0.3.16; ASE 3.30", "run_in": "the learned potential PET-MAD", "as_run": ["Learned potentials relaxed the crystal again, with its symmetry kept, so the structure and all values here come from their relaxations and not from DFT's. They give no moments and no gap. This is PET-MAD's structure."], "in_general": "Up to four learned potentials, and not DFT, relax the crystal, its elements and its likeliest competing phases: PET-MAD 1.6 and PET-OMATPES, which learned r²SCAN, and PET-OMat and MACE-MPA-0, which learned PBE. The first that suits it gives the values. None has dispersion or tells magnetic orders apart. For nine in ten dense, nonmagnetic crystals, volume was within 1% of r²SCAN's, and energy above competing phases within 25 meV per atom. ASE relaxes each structure, and our own scripts compare their energies. A gas is taken as a solid, with a fixed correction to r²SCAN's gas in the potentials that learned that functional."}, "notes": ["potential | learned from | space group | volume (Å³ per atom) | formation energy (eV per atom) | height above the lowest mixture (meV per atom)", "Fixed settings of the potentials' relaxations of a crystal and its competing phases, unless a run says otherwise: BFGS moves the atoms and the cell together, in steps of up to 0.15 Å, until the forces are under 0.003 eV/Å or ten energies in a row lie within 0.04 meV per atom. It stops after 300 steps, or fewer in a cell of over 20 atoms, and has then settled only if its energy moved by under 2 meV per atom in the last fifth of those steps."], "structure": {"cell": {"a": 3.193}, "sites": [["Sc", "1a", 0, 0, 0], ["Ru", "1b", 0.5, 0.5, 0.5]], "relaxed_in": "r²SCAN", "starting_structure": "a measured one from the Crystallography Open Database"}, "values": {"volume_in_a_learned_potential_at_its_own_relaxed_structure_in_Å³_per_atom": 16.31, "formation_energy_in_a_learned_potential_at_its_own_relaxed_structures_in_eV_per_atom": -0.57, "energy_above_competing_phases_in_a_learned_potential_at_its_own_relaxed_structures_in_meV_per_atom": -32}, "notes_on_the_results": {"notes": ["Learned potentials relaxed the crystal again, with its symmetry kept, so the structure and all values here come from their relaxations and not from DFT's. They give no moments and no gap. This is PET-MAD's structure.", "Relaxed ScRu: space group Pm-3m, 2 atoms in the primitive cell, 16.31 Å³ per atom, 7.43 g/cm³", "{\"group\": \"Pm-3m\", \"cell\": {\"a\": 3.195}, \"sites\": [[\"Sc\", \"1a\", 0, 0, 0], [\"Ru\", \"1b\", 0.5, 0.5, 0.5]]}", "Neighbours: Sc has 8 Ru at 2.77 Å and 6 Sc at 3.20 Å. Ru has 8 Sc at 2.77 Å and 6 Ru at 3.20 Å.", "PET-MAD | r²SCAN | Pm-3m | 16.31 | −0.570 | −32", "PET-OMATPES | r²SCAN | Pm-3m | 16.36 | −0.555 | −30", "PET-OMat | PBE | Pm-3m | 16.56 | −0.498 | −28", "MACE-MPA-0 | PBE | Pm-3m | 16.63 | −0.526 | −28", "Each potential's energies are on its own scale. It relaxed the elements too, and the listed phases that were likeliest to compete: 4 compounds of other formulas. In PET-MAD the energy above these competing phases is −32 meV per atom, which is the height above the mixture.", "In each potential, the lowest mixture is 75% Sc₅Ru₄ (from our own calculations, space group I4/mmm) and 25% ScRu₂ (from the Materials Project, space group P6_3/mmc), by atoms.", "Relaxing the crystal took 2 steps in PET-MAD, 2 steps in PET-OMATPES (from PET-MAD's result), 2 steps in PET-OMat and 2 steps in MACE-MPA-0."]}, "run_times": {"this_calculation": ["The learned potentials MACE-MPA-0, PET-MAD, PET-OMat and PET-OMATPES, relaxation in each, 9 runs: from 20 s (2 atoms) to 45 s (24 atoms) on 4 vCPUs, summing to 4.5 min."]}}